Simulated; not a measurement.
{"material": "KTa₀.₅Sb₀.₅O₃/KTa₀.₅Nb₀.₅O₃ on SrTiO₃(001)", "family": "junctions of perovskite oxides", "design": {"substrate": "SrTiO3", "face": "001", "first": "KTa0.5Sb0.5O3", "second": "KTa0.5Nb0.5O3"}, "junction": "KTa₀.₅Sb₀.₅O₃/KTa₀.₅Nb₀.₅O₃ on SrTiO₃(001)", "structure": "perovskite", "substrate": "SrTiO₃", "face": "(001)", "method": {"program": "dft", "version": "0.2.0 for most permittivities and relaxations of superlattices", "settings": "PAW at 520 eV. Each layer is relaxed in r²SCAN as a strained bulk crystal. Its band edges are those of a dielectric-dependent hybrid, which is PBE0 with its share of exact exchange set once to the inverse of the layer's electronic permittivity in r²SCAN. r²SCAN adds the shifts from a finer k-mesh and from spin–orbit coupling. The potentials at the atoms of an r²SCAN superlattice line up the two layers, whose middles are held while the interfaces relax, and the barriers are the mean of its two interfaces'."}, "check_against_measurements": {"summary": "The barrier for holes was compared with five measured junctions (Schafranek et al., 2011; Treske et al., 2015; Baniecki et al., 2017; Kim et al., 2019; Hoffmann et al., 2026), which are too few for a verdict. Two of the five are photoemission values that their authors think 0.3 and 0.4 eV too small, and two more junctions were left out since laboratories disagree. Its mean error was 0.58 eV in a value, more than the measured values' mean size of 0.34 eV, and 0.43 eV in a change between two junctions, which beats predicting no change (0.73 eV) only through one of the five. Two barriers calculated as 1.1 eV were measured as 0.16 and 0.30 eV, and one calculated as −0.54 eV as 0.15 eV. HSE06, which hadn't been chosen beforehand, did better on the same five, with 0.37 eV in a value and 0.16 eV in a change. The barrier for electrons did worse than predicting no change, with a mean error of 1.2 eV on six junctions, whose values were derived from valence offsets and gaps, or from tunnelling fits that their authors call underestimates (Kim et al., 2017 and 2019; Cho et al., 2021). Alloys and the gaps are unchecked.", "properties": {"barrier for holes": {"bar": "missed, with too few cases, an error in a change of 0.43 eV, against a bar of 0.35 and 0.73 for predicting no change, and an error in a value of 0.58 eV, against a bar of 0.17", "least_change_taken_as_resolved": "0.75 eV"}}, "failed": {"barrier for electrons": "an error in a change of 0.83 eV, against a bar of 0.13 and 0.27 for predicting no change"}}, "warnings": "An alloy is one small ordered cell, the interfaces are undoped, and the atoms don't vibrate. Whether a layer could be grown, or would relax its strain, separate or take another structure, is untested. Each bulk layer keeps a centre of inversion, so a ferroelectric is calculated unpolarised. The superlattice's free planes can polarise. In five junctions with a titanate, barring their moves in the plane changed the r²SCAN line-up by up to 0.05 eV. Relaxed in the DFT code's r²SCAN, eleven alloys' lattice constants lay from 0.1% below to 0.8% above the interpolated ones, so an alloy's strains can be out by that much. Two B cations in equal amounts are in rock-salt order, whose gap may be far from a random alloy's. The layers share an AO plane at one interface and a BO₂ plane at the other, and the barriers are the mean of the two. Those planes leave no charge even where the cations' valences differ, so any electron gas is left out.", "definitions": "The barrier for electrons is the second layer's conduction edge less the first's, and that for holes is the first's valence edge less the second's. Of the four methods, the last is the result, and the only one that the check against measurements speaks of. The substrate only sets the lattice in the plane. Strain is positive under tension, against a lattice that in an alloy is interpolated linearly between calculated ones.", "barriers_from_the_first_layer_into_the_second_eV": {"r²SCAN": {"electrons": -1.331, "holes": -0.084}, "HSE06": {"electrons": -1.411, "holes": -0.171}, "dielectric-dependent hybrid": {"electrons": -1.555, "holes": -0.482}, "that hybrid with spin–orbit coupling": {"electrons": -1.624, "holes": -0.483}}, "calculated_alignment": "straddling (type I)", "layers": [{"material": "KTa₀.₅Sb₀.₅O₃", "is_an_ordered_model_of_an_alloy": true, "strains_along_the_cell_vectors_in_the_plane_percent": [-1.8, -1.8], "principal_strains_in_the_plane_percent": [-1.8, -1.8], "strain_along_the_growth_percent": 0.59, "mean_bonds_A": {"Ta–O": 1.97, "Sb–O": 1.967}, "mean_B_O_B_angles_degrees": {"in the plane": 179.9, "across the plane": 180.0}, "electronic_permittivity_r2scan": 4.12, "share_of_exact_exchange": 0.243, "orbitals_of_the_edges_r2scan": {"valence": {"O 2p": 1.0}, "conduction": {"O 2s": 0.214, "O 2p": 0.133, "Ta 6s": 0.01, "Ta 5d": 0.263, "Sb 5s": 0.378}}, "gap_eV": {"r²SCAN": 3.715, "HSE06": 4.808, "dielectric-dependent hybrid": 5.498, "that hybrid with spin–orbit coupling": 5.484}, "structure_before_relaxing_A": {"symbols": ["O", "O", "O", "O", "O", "O", "O", "O", "O", "O", "O", "O", "Ta", "Sb", "Sb", "Ta", "K", "K", "K", "K"], "cell": [[5.524, 0.0, 0.0], [0.0, 5.524, 0.0], [0.0, 0.0, 8.040941]], "positions": [[1.2429, 1.5191, -0.201048], [4.0049, 1.2429, 0.201048], [1.5191, 4.2811, -0.201048], [4.2811, 4.0049, 0.201048], [0.276167, 0.0, 2.010235], [2.485833, 2.762, 2.010235], [1.2429, 1.5191, 4.221518], [4.0049, 1.2429, 3.819423], [1.5191, 4.2811, 4.221518], [4.2811, 4.0049, 3.819423], [-0.276167, 0.0, 6.030706], [3.038167, 2.762, 6.030706], [0.0, 0.0, 0.0], [2.762, 2.762, 0.0], [0.0, 0.0, 4.020471], [2.762, 2.762, 4.020471], [2.762, 0.0, 2.010235], [0.0, 2.762, 2.010235], [2.762, 0.0, 6.030706], [0.0, 2.762, 6.030706]]}, "structure_after_relaxing_A": {"symbols": ["O", "O", "O", "O", "O", "O", "O", "O", "O", "O", "O", "O", "Ta", "Sb", "Sb", "Ta", "K", "K", "K", "K"], "cell": [[5.524, 0.0, 0.0], [0.0, 5.524, 0.0], [-0.000206, 0.0, 8.000584]], "positions": [[1.382159, 1.383961, 8.000215], [4.140122, 1.382276, 0.000379], [1.383673, 4.141724, 8.000205], [4.141635, 4.140039, 0.000369], [0.000403, -1.2e-05, 1.998149], [2.761494, 2.761988, 2.002143], [1.378019, 1.379724, 4.000671], [4.144262, 1.378039, 3.999923], [1.379532, 4.145961, 4.000661], [4.145775, 4.144276, 3.999913], [5.523391, 1.2e-05, 6.002435], [2.7623, 2.762012, 5.998441], [0.0, -0.0, 0.0], [2.762, 2.762, 0.0], [-0.000103, -0.0, 4.000292], [2.761897, 2.762, 4.000292], [2.762017, 2.9e-05, 2.000142], [-0.00012, 2.762029, 2.00015], [2.761777, -2.9e-05, 6.000442], [-8.6e-05, 2.761971, 6.000434]]}}, {"material": "KTa₀.₅Nb₀.₅O₃", "is_an_ordered_model_of_an_alloy": true, "strains_along_the_cell_vectors_in_the_plane_percent": [-2.18, -2.18], "principal_strains_in_the_plane_percent": [-2.18, -2.18], "strain_along_the_growth_percent": 0.86, "mean_bonds_A": {"Ta–O": 1.972, "Nb–O": 1.974}, "mean_B_O_B_angles_degrees": {"in the plane": 179.9, "across the plane": 180.0}, "electronic_permittivity_r2scan": 5.23, "share_of_exact_exchange": 0.191, "orbitals_of_the_edges_r2scan": {"valence": {"O 2p": 0.999}, "conduction": {"Ta 5d": 0.428, "Nb 4d": 0.568}}, "gap_eV": {"r²SCAN": 2.3, "HSE06": 3.226, "dielectric-dependent hybrid": 3.461, "that hybrid with spin–orbit coupling": 3.378}, "structure_before_relaxing_A": {"symbols": ["O", "O", "O", "O", "O", "O", "O", "O", "O", "O", "O", "O", "Ta", "Nb", "Nb", "Ta", "K", "K", "K", "K"], "cell": [[5.524, 0.0, 0.0], [0.0, 5.524, 0.0], [0.0, 0.0, 8.092222]], "positions": [[1.2429, 1.5191, -0.202307], [4.0049, 1.2429, 0.202307], [1.5191, 4.2811, -0.202307], [4.2811, 4.0049, 0.202307], [0.276198, 0.0, 2.023055], [2.485802, 2.762, 2.023055], [1.2429, 1.5191, 4.248418], [4.0049, 1.2429, 3.843804], [1.5191, 4.2811, 4.248418], [4.2811, 4.0049, 3.843804], [-0.276198, 0.0, 6.069166], [3.038198, 2.762, 6.069166], [0.0, 0.0, 0.0], [2.762, 2.762, 0.0], [0.0, 0.0, 4.046111], [2.762, 2.762, 4.046111], [2.762, 0.0, 2.023055], [0.0, 2.762, 2.023055], [2.762, 0.0, 6.069166], [0.0, 2.762, 6.069166]]}, "structure_after_relaxing_A": {"symbols": ["O", "O", "O", "O", "O", "O", "O", "O", "O", "O", "O", "O", "Ta", "Nb", "Nb", "Ta", "K", "K", "K", "K"], "cell": [[5.524, 0.0, 0.0], [0.0, 5.524, 0.0], [0.000159, 0.0, 8.055068]], "positions": [[1.381514, 1.382633, 8.055112], [4.141329, 1.381298, -6.7e-05], [1.382831, 4.142702, 8.055135], [4.142646, 4.141367, -4.4e-05], [-2.8e-05, -3.6e-05, 2.007896], [2.762108, 2.761964, 2.019638], [1.379409, 1.380702, 4.027467], [4.143434, 1.379367, 4.027578], [1.380726, 4.144633, 4.02749], [4.144751, 4.143298, 4.027601], [5.524188, 3.6e-05, 6.047172], [2.762051, 2.762036, 6.03543], [0.0, -0.0, 0.0], [2.762, 2.762, 0.0], [8e-05, -0.0, 4.027534], [2.76208, 2.762, 4.027534], [2.762051, -1.1e-05, 2.01378], [2.8e-05, 2.761989, 2.013754], [2.762108, 1.1e-05, 6.041288], [0.000131, 2.762011, 6.041314]]}}], "superlattice": {"thicknesses_A": {"KTa₀.₅Nb₀.₅O₃": 22.2, "KTa₀.₅Sb₀.₅O₃": 26.0}, "atoms_held": [1, 3, 6, 8, 11, 14, 17, 20, 23, 26, 29, 31, 34, 36, 39, 42, 45, 48, 51, 53, 56, 59, 63, 66, 70, 73, 76, 79, 82, 85, 89, 92, 95, 98, 102, 105, 108, 111, 115, 118], "structure_before_relaxing_A": {"symbols": ["O", "O", "O", "O", "O", "O", "O", "O", "O", "O", "O", "O", "O", "O", "O", "O", "O", "O", "O", "O", "O", "O", "O", "O", "O", "O", "O", "O", "O", "O", "O", "O", "O", "Ta", "Ta", "Ta", "Nb", "Nb", "Nb", "Nb", "Nb", "Ta", "Ta", "Ta", "K", "K", "K", "K", "K", "K", "K", "K", "K", "K", "K", "O", "O", "O", "O", "O", "O", "O", "O", "O", "O", "O", "O", "O", "O", "O", "O", "O", "O", "O", "O", "O", "O", "O", "O", "O", "O", "O", "O", "O", "O", "O", "O", "O", "O", "O", "O", "O", "O", "O", "Ta", "Ta", "Ta", "Sb", "Sb", "Sb", "Sb", "Sb", "Sb", "Sb", "Ta", "Ta", "Ta", "K", "K", "K", "K", "K", "K", "K", "K", "K", "K", "K", "K", "K"], "cell": [[5.524, 0.0, 0.0], [0.0, 5.524, 0.0], [-0.000232, 0.0, 48.153335]], "positions": [[1.381355, 1.382633, 4.4e-05], [1.381514, 1.382633, 8.055112], [1.381673, 1.382633, 16.11018], [4.141488, 1.381298, 8.055001], [4.141647, 1.381298, 16.110069], [1.382672, 4.142702, 6.7e-05], [1.382831, 4.142702, 8.055135], [1.38299, 4.142702, 16.110203], [4.142805, 4.141367, 8.055024], [4.142964, 4.141367, 16.110092], [5.523972, 5.523964, 2.007896], [0.000131, 5.523964, 10.062964], [0.00029, 5.523964, 18.118032], [2.762108, 2.761964, 2.019638], [2.762267, 2.761964, 10.074706], [2.762426, 2.761964, 18.129774], [1.379409, 1.380702, 4.027467], [1.379568, 1.380702, 12.082535], [1.379727, 1.380702, 20.137603], [4.143434, 1.379367, 4.027578], [4.143593, 1.379367, 12.082646], [4.143752, 1.379367, 20.137714], [1.380726, 4.144633, 4.02749], [1.380885, 4.144633, 12.082558], [1.381044, 4.144633, 20.137626], [4.144751, 4.143298, 4.027601], [4.14491, 4.143298, 12.082669], [4.145069, 4.143298, 20.137737], [0.000188, 3.6e-05, 6.047172], [0.000347, 3.6e-05, 14.10224], [2.762051, 2.762036, 6.03543], [2.76221, 2.762036, 14.090498], [2.762369, 2.762036, 22.145566], [-0.0, 0.0, 0.0], [0.000159, 0.0, 8.055068], [0.000318, 0.0, 16.110136], [2.762159, 2.762, 8.055068], [2.762318, 2.762, 16.110136], [8e-05, 0.0, 4.027534], [0.000239, 0.0, 12.082602], [0.000398, 0.0, 20.13767], [2.76208, 2.762, 4.027534], [2.762239, 2.762, 12.082602], [2.762398, 2.762, 20.13767], [2.762051, 5.523989, 2.01378], [2.76221, 5.523989, 10.068848], [2.762369, 5.523989, 18.123916], [2.8e-05, 2.761989, 2.013754], [0.000187, 2.761989, 10.068822], [0.000346, 2.761989, 18.12389], [2.762108, 1.1e-05, 6.041288], [2.762267, 1.1e-05, 14.096356], [0.000131, 2.762011, 6.041314], [0.00029, 2.762011, 14.096382], [0.000449, 2.762011, 22.15145], [1.382751, 1.383961, 24.151214], [1.382545, 1.383961, 32.151798], [1.382339, 1.383961, 40.152382], [4.140508, 1.382276, 24.151962], [4.140302, 1.382276, 32.152546], [4.140096, 1.382276, 40.15313], [4.140122, 1.382276, 0.000379], [1.384265, 4.141724, 24.151204], [1.384059, 4.141724, 32.151788], [1.383853, 4.141724, 40.152372], [4.142021, 4.140039, 24.151952], [4.141815, 4.140039, 32.152536], [4.141609, 4.140039, 40.15312], [4.141635, 4.140039, 0.000369], [0.000789, 5.523988, 26.149732], [0.000583, 5.523988, 34.150316], [0.000377, 5.523988, 42.1509], [2.76188, 2.761988, 26.153726], [2.761674, 2.761988, 34.15431], [2.761468, 2.761988, 42.154894], [1.378405, 1.379724, 28.152254], [1.378199, 1.379724, 36.152838], [1.377993, 1.379724, 44.153422], [4.144648, 1.378039, 28.151506], [4.144442, 1.378039, 36.15209], [4.144236, 1.378039, 44.152674], [1.379918, 4.145961, 28.152244], [1.379712, 4.145961, 36.152828], [1.379506, 4.145961, 44.153412], [4.146161, 4.144276, 28.151496], [4.145955, 4.144276, 36.15208], [4.145749, 4.144276, 44.152664], [-1.7e-05, 1.2e-05, 22.153434], [5.523777, 1.2e-05, 30.154018], [5.523571, 1.2e-05, 38.154602], [5.523365, 1.2e-05, 46.155186], [2.762686, 2.762012, 30.150024], [2.76248, 2.762012, 38.150608], [2.762274, 2.762012, 46.151192], [0.000386, 0.0, 24.151583], [0.00018, 0.0, 32.152167], [-2.6e-05, 0.0, 40.152751], [2.762386, 2.762, 24.151583], [2.76218, 2.762, 32.152167], [2.761974, 2.762, 40.152751], [2.762, 2.762, 0.0], [0.000283, 0.0, 28.151875], [7.7e-05, 0.0, 36.152459], [-0.000129, 0.0, 44.153043], [2.762283, 2.762, 28.151875], [2.762077, 2.762, 36.152459], [2.761871, 2.762, 44.153043], [2.762403, 2.9e-05, 26.151725], [2.762197, 2.9e-05, 34.152309], [2.761991, 2.9e-05, 42.152893], [0.000266, 2.762029, 26.151733], [6e-05, 2.762029, 34.152317], [-0.000146, 2.762029, 42.152901], [2.762369, 5.523971, 22.151441], [2.762163, 5.523971, 30.152025], [2.761957, 5.523971, 38.152609], [2.761751, 5.523971, 46.153193], [0.0003, 2.761971, 30.152017], [9.4e-05, 2.761971, 38.152601], [-0.000112, 2.761971, 46.153185]]}, "structure_after_relaxing_A": {"symbols": ["O", "O", "O", "O", "O", "O", "O", "O", "O", "O", "O", "O", "O", "O", "O", "O", "O", "O", "O", "O", "O", "O", "O", "O", "O", "O", "O", "O", "O", "O", "O", "O", "O", "Ta", "Ta", "Ta", "Nb", "Nb", "Nb", "Nb", "Nb", "Ta", "Ta", "Ta", "K", "K", "K", "K", "K", "K", "K", "K", "K", "K", "K", "O", "O", "O", "O", "O", "O", "O", "O", "O", "O", "O", "O", "O", "O", "O", "O", "O", "O", "O", "O", "O", "O", "O", "O", "O", "O", "O", "O", "O", "O", "O", "O", "O", "O", "O", "O", "O", "O", "O", "Ta", "Ta", "Ta", "Sb", "Sb", "Sb", "Sb", "Sb", "Sb", "Sb", "Ta", "Ta", "Ta", "K", "K", "K", "K", "K", "K", "K", "K", "K", "K", "K", "K", "K"], "cell": [[5.524, 0.0, 0.0], [0.0, 5.524, 0.0], [-0.000232, 0.0, 48.153335]], "positions": [[1.382291, 1.38298, 0.014282], [1.381514, 1.382633, 8.055112], [1.383318, 1.382878, 16.10984], [4.141488, 1.381298, 8.055001], [4.141391, 1.382886, 16.109788], [1.382293, 4.141808, 0.01435], [1.382831, 4.142702, 8.055135], [1.38335, 4.140872, 16.109808], [4.142805, 4.141367, 8.055024], [4.141263, 4.140968, 16.109769], [5.523961, 5.524347, 2.011769], [0.000131, 5.523964, 10.062964], [0.000459, 5.523636, 18.111499], [2.761935, 2.762314, 2.018803], [2.762267, 2.761964, 10.074706], [2.762496, 2.761668, 18.137115], [1.380162, 1.379893, 4.032126], [1.379568, 1.380702, 12.082535], [1.380217, 1.37882, 20.130261], [4.144401, 1.380218, 4.032055], [4.143593, 1.379367, 12.082646], [4.145121, 1.379258, 20.130278], [1.379834, 4.144146, 4.032173], [1.380885, 4.144633, 12.082558], [1.379766, 4.143765, 20.130208], [4.144099, 4.14445, 4.032085], [4.14491, 4.143298, 12.082669], [4.144733, 4.14416, 20.130265], [0.000274, 6e-06, 6.050912], [0.000347, 3.6e-05, 14.10224], [2.76226, 2.761986, 6.027868], [2.76221, 2.762036, 14.090498], [2.762492, 2.761334, 22.142052], [-0.000145, 0.000399, 0.005984], [0.000159, 0.0, 8.055068], [0.000341, -0.000137, 16.116021], [2.762159, 2.762, 8.055068], [2.762344, 2.761867, 16.104782], [0.000175, 0.000158, 4.024956], [0.000239, 0.0, 12.082602], [0.000451, -0.000501, 20.142432], [2.762158, 2.762151, 4.027653], [2.762239, 2.762, 12.082602], [2.76245, 2.761526, 20.130966], [2.76193, 5.52435, 2.023159], [2.76221, 5.523989, 10.068848], [2.762386, 5.523645, 18.122606], [-7e-05, 2.762293, 2.023124], [0.000187, 2.761989, 10.068822], [0.000429, 2.761648, 18.122672], [2.762193, 8.4e-05, 6.041089], [2.762267, 1.1e-05, 14.096356], [0.000249, 2.762134, 6.041068], [0.00029, 2.762011, 14.096382], [0.000392, 2.761545, 22.137788], [1.382716, 1.381659, 24.145113], [1.382545, 1.383961, 32.151798], [1.383055, 1.38304, 40.154197], [4.14214, 1.38186, 24.145188], [4.140302, 1.382276, 32.152546], [4.140872, 1.383094, 40.154533], [4.141274, 1.382781, 0.014287], [1.382497, 4.141001, 24.145124], [1.384059, 4.141724, 32.151788], [1.382896, 4.141009, 40.154195], [4.141876, 4.141268, 24.145199], [4.141815, 4.140039, 32.152536], [4.140982, 4.140997, 40.15456], [4.141325, 4.141956, 0.014294], [0.000266, 5.523584, 26.155496], [0.000583, 5.523988, 34.150316], [-5.7e-05, 5.524246, 42.1538], [2.762092, 2.761629, 26.148471], [2.761674, 2.761988, 34.15431], [2.761748, 2.762225, 42.158398], [1.379586, 1.378972, 28.152114], [1.378199, 1.379724, 36.152838], [1.379233, 1.379589, 44.157559], [4.145024, 1.379224, 28.151865], [4.144442, 1.378039, 36.15209], [4.144534, 1.379922, 44.157541], [1.379347, 4.144297, 28.152132], [1.379712, 4.145961, 36.152828], [1.378944, 4.144866, 44.157511], [4.144682, 4.144625, 28.151891], [4.145955, 4.144276, 36.15208], [4.144176, 4.145158, 44.157513], [0.000508, -0.000771, 22.149276], [5.523865, -3.8e-05, 30.154148], [5.523571, 1.2e-05, 38.154602], [5.523638, 0.000454, 46.156316], [2.762409, 2.761936, 30.149673], [2.76248, 2.762012, 38.150608], [2.761536, 2.762511, 46.162132], [0.00033, -0.0006, 24.155824], [0.00018, 0.0, 32.152167], [-7.7e-05, 2.7e-05, 40.154255], [2.762305, 2.76145, 24.144091], [2.76218, 2.762, 32.152167], [2.76198, 2.762017, 40.154828], [2.761822, 2.762394, 0.013799], [0.000138, -0.000207, 28.153586], [7.7e-05, 0.0, 36.152459], [-0.000259, 0.000411, 44.156822], [2.762177, 2.761779, 28.150841], [2.762077, 2.762, 36.152459], [2.7617, 2.762453, 44.158522], [2.762212, -0.000475, 26.151006], [2.762197, 2.9e-05, 34.152309], [2.761824, 0.000188, 42.156368], [0.000275, 2.761675, 26.151191], [6e-05, 2.762029, 34.152317], [-0.000179, 2.762274, 42.156302], [2.76231, 5.523451, 22.137705], [2.762148, 5.523939, 30.151838], [2.761957, 5.523971, 38.152609], [2.761692, 5.524303, 46.160166], [0.000193, 2.761842, 30.151976], [9.4e-05, 2.761971, 38.152601], [-0.000252, 2.762309, 46.160104]]}}, "run_times": ["r²SCAN relaxation of a strained layer in the DFT code, 4 runs (20 atoms): 27 to 69 s each on 16 vCPUs (AMD EPYC, Intel Xeon).", "r²SCAN bands and permittivity of a strained layer in the DFT code (20 atoms): 71 s on 16 vCPUs (AMD EPYC).", "r²SCAN, HSE06, dielectric-dependent hybrid and spin–orbit levels of a strained layer in the DFT code, 2 runs (20 atoms): 163 to 186 s each on 16 vCPUs (AMD EPYC).", "r²SCAN bands and permittivity of a strained layer in the DFT code (20 atoms): 442 s on 16 vCPUs (AMD EPYC).", "r²SCAN relaxation of the superlattice (120 atoms): 134 s on 16 vCPUs (AMD EPYC)."]}